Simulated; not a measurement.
{"formula": "LaOs4Sb12", "space_group": "Im-3", "property": "relaxed structure and ground state", "method": {"name": "r²SCAN", "program": "dft", "spin_orbit_shift_from": {"band gap": "r²SCAN+SOC", "formation energy": "r²SCAN+SOC"}, "in_general": "The crystal is relaxed with density functional theory in a plane-wave PAW code, using r²SCAN, a meta-GGA functional, with spin. DFT starts from a learned potential's guess (PET-MAD or PET-OMat) where that lies near the starting structure, and from the starting structure too where the guess goes far. A few collinear magnetic orders are tried wherever a moment survives, and the relaxation keeps the starting symmetry unless such an order lowers it. All this is at 0 K, for perfectly ordered crystals, without zero-point energy, spin–orbit coupling, a Hubbard U or long-range dispersion forces."}, "values": {"volume_Å3_per_atom": 24.17, "density_g_per_cm3": 9.54, "formation_energy_eV_per_atom": -0.26, "cohesive_energy_eV_per_atom": 4.2, "band_gap_eV": 0.0, "formation_energy_with_spin_orbit_eV_per_atom": -0.253, "band_gap_with_spin_orbit_eV": 0.0, "magnetic_order": "none"}, "structure": {"cell": {"a": 9.367}, "sites": [["La", "2a", 0, 0, 0], ["Os", "8c", 0.25, 0.25, 0.25], ["Sb", "24g", 0, 0.1571, 0.3404]], "relaxed_in": "r²SCAN", "starting_structure": "a calculated one from the Materials Project", "before_relaxation": {"space_group": "Im-3", "cell": {"a": 9.366}, "sites": [["La", "2a", 0, 0, 0], ["Os", "8c", 0.25, 0.25, 0.25], ["Sb", "24g", 0, 0.1574, 0.3404]]}}, "notes_on_the_results": {"notes": ["Relaxed LaOs₄Sb₁₂: space group Im-3, 17 atoms in the primitive cell, 24.17 Å³ per atom, 9.54 g/cm³", "Neighbours: La has 12 Sb at 3.51 Å [distorted icosahedron]. Os has 6 Sb at 2.64 Å [octahedron, angles 84 to 96°]. Sb has 2 Os at 2.64 Å (125° apart), 2 Sb at 2.94 and 2.99 Å and 1 La at 3.51 Å.", "Formation energy: −0.260 eV per atom, from double hcp La (space group P6_3/mmc), hcp Os (space group P6_3/mmc) and rhombohedral Sb (space group R-3m).", "Magnetism: no moments survive from a start with parallel spins.", "Band gap (r²SCAN): none, so it is a metal. Its Fermi level lies about 0.5 eV below a gap of about 0.7 eV, with 1 hole between them for every 17 atoms. The density of states at the Fermi level, averaged over about 0.1 eV, is 0.58 per eV per atom.", "In r²SCAN it is a metal with spin–orbit coupling and without it. The coupling raises the density of states at the Fermi level by 0.01 per eV per atom, to 0.59.", "In r²SCAN the coupling raises the formation energy by 0.007 eV per atom, to −0.253."]}, "run_times": {"this_calculation": ["r²SCAN single point, 3 runs (17 atoms): from 11 s (3×3×3 k-mesh, spin-polarised) to 18 s (6×6×6 k-mesh) on 4 vCPUs (AMD EPYC), summing to 44 s.", "r²SCAN single point (17 atoms, 5×5×5 k-mesh, spin-polarised, light settings): 18 s on 16 vCPUs (Intel Xeon).", "r²SCAN relaxation (17 atoms, 5×5×5 k-mesh, 5 steps): 26 s on 16 vCPUs (Intel Xeon).", "r²SCAN single point with band energies (17 atoms, 5×5×5 k-mesh, bands at 35 k-points): 9 s on 16 vCPUs (AMD EPYC).", "r²SCAN single point with density of states (17 atoms, 4×4×4 k-mesh, 8×8×8 k-mesh for the density of states): 41 s on 16 vCPUs (Intel Xeon).", "r²SCAN+SOC single point with density of states (17 atoms, 4×4×4 k-mesh, 8×8×8 k-mesh for the density of states): 1.7 min on 16 vCPUs (Intel Xeon).", "Together these used 55 vCPU-minutes."]}}